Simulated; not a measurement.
{"series": "Ions by the loss of Me from GeHMeClₙ, in the gas", "what_changes": "the number of Cl ligands, n", "about": "These values are gathered from the members' own records, and the series may have further members that aren't given here. A pair of members is compared in the methods that have both. The methods disagree on it if two put it in opposite orders, each by more than any stated margin, and it's otherwise too close to tell if one is within that margin. Signs are counted likewise. A percentage is null where the mean size is within the margin. Agreement between methods doesn't show that they're right.", "quantities": [{"quantity": "the threshold at 0 K of dissociative attachment, with the electron on what is lost, in eV", "methods_and_checks": ["A threshold is the least energy that an electron has to bring for the parts at rest, with no barrier or resonance calculated, and a negative one means that the step gives out energy. Single points in PySCF, in a triple-zeta basis with diffuse functions (quadruple zeta for CCSD(T)), on ωB97X-D3(BJ) structures, with a shared spin–orbit shift and, unless the value is vertical, zero-point energy. A member may never have been made. Each ion has the lowest form that any start reached. Other isomers weren't searched for, and may lie lower. Thresholds of attachment aren't checked against measurements."], "members": [{"member": "e⁻ + GeHMe → GeH + CH3⁻", "ωB97M-V": 2.64, "PBE0-D3(BJ)": 2.72, "r²SCAN-D4": 2.64, "B2GP-PLYP-D3(BJ)": 2.69, "CCSD(T)": 2.63}, {"member": "e⁻ + GeHMeCl → GeHCl + CH3⁻", "ωB97M-V": 1.67, "PBE0-D3(BJ)": 1.9, "r²SCAN-D4": 1.9, "B2GP-PLYP-D3(BJ)": 1.81, "CCSD(T)": 1.7}, {"member": "e⁻ + GeHMeCl2 → GeHCl2 + CH3⁻", "ωB97M-V": 3.31, "PBE0-D3(BJ)": 3.36, "r²SCAN-D4": 3.22, "B2GP-PLYP-D3(BJ)": 3.4, "CCSD(T)": 3.39}], "agreement": {"margin": 0.05, "all methods": {"on_each_member's_sign": {"agree": 3, "disagree": 0}, "on_each_pair's_order": {"agree": 3, "disagree": 0}}, "PBE0-D3(BJ) against ωB97M-V": {"on_each_member's_sign": {"agree": 3, "disagree": 0}, "on_each_pair's_order": {"agree": 3, "disagree": 0}, "mean_difference": 0.12, "mean_absolute_difference_as_percent_of_the_mean_size": 4.7, "mean_absolute_difference_in_changes_between_members_as_percent_of_their_mean_size": 11.0}, "r²SCAN-D4 against ωB97M-V": {"on_each_member's_sign": {"agree": 3, "disagree": 0}, "on_each_pair's_order": {"agree": 3, "disagree": 0}, "mean_difference": 0.0467, "mean_absolute_difference_as_percent_of_the_mean_size": 4.2, "mean_absolute_difference_in_changes_between_members_as_percent_of_their_mean_size": 19.5}, "B2GP-PLYP-D3(BJ) against ωB97M-V": {"on_each_member's_sign": {"agree": 3, "disagree": 0}, "on_each_pair's_order": {"agree": 3, "disagree": 0}, "mean_difference": 0.0933, "mean_absolute_difference_as_percent_of_the_mean_size": 3.7, "mean_absolute_difference_in_changes_between_members_as_percent_of_their_mean_size": 5.5}, "CCSD(T) against ωB97M-V": {"on_each_member's_sign": {"agree": 3, "disagree": 0}, "on_each_pair's_order": {"agree": 3, "disagree": 0}, "mean_difference": 0.0333, "mean_absolute_difference_as_percent_of_the_mean_size": 1.6, "mean_absolute_difference_in_changes_between_members_as_percent_of_their_mean_size": 5.5}}}, {"quantity": "the threshold at 0 K of dissociative ionisation, in eV", "methods_and_checks": ["A threshold is the least energy that an electron has to bring for the parts at rest, with no barrier or resonance calculated, and a negative one means that the step gives out energy. Single points in PySCF, in a triple-zeta basis with diffuse functions (quadruple zeta for CCSD(T)), on ωB97X-D3(BJ) structures, with a shared spin–orbit shift and, unless the value is vertical, zero-point energy. A member may never have been made. Each ion has the lowest form that any start reached. Other isomers weren't searched for, and may lie lower. The check that follows covers only the members that are marked as within it. On 16 measured thresholds of dissociative ionisation (of halomethanes, three hydrides and three carbonyls), ωB97M-V is off by a mean of 0.25 eV (2.1%), which passes the limit of 3% that was set beforehand, as do its trends."], "members": [{"member": "e⁻ + GeHMe → GeH⁺ + CH3 + 2 e⁻", "ωB97M-V": 10.37, "PBE0-D3(BJ)": 10.49, "r²SCAN-D4": 10.5, "B2GP-PLYP-D3(BJ)": 10.38, "CCSD(T)": 10.45}, {"member": "e⁻ + GeHMeCl → GeHCl⁺ + CH3 + 2 e⁻", "ωB97M-V": 11.08, "PBE0-D3(BJ)": 11.11, "r²SCAN-D4": 11.01, "B2GP-PLYP-D3(BJ)": 11.07, "CCSD(T)": 11.18}, {"member": "e⁻ + GeHMeCl2 → GeHCl2⁺ + CH3 + 2 e⁻", "ωB97M-V": 11.53, "PBE0-D3(BJ)": 11.5, "r²SCAN-D4": 11.38, "B2GP-PLYP-D3(BJ)": 11.5, "CCSD(T)": 11.58}], "agreement": {"margin": 0.05, "all methods": {"on_each_member's_sign": {"agree": 3, "disagree": 0}, "on_each_pair's_order": {"agree": 3, "disagree": 0}}, "PBE0-D3(BJ) against ωB97M-V": {"on_each_member's_sign": {"agree": 3, "disagree": 0}, "on_each_pair's_order": {"agree": 3, "disagree": 0}, "mean_difference": 0.04, "mean_absolute_difference_as_percent_of_the_mean_size": 0.5, "mean_absolute_difference_in_changes_between_members_as_percent_of_their_mean_size": 12.9}, "r²SCAN-D4 against ωB97M-V": {"on_each_member's_sign": {"agree": 3, "disagree": 0}, "on_each_pair's_order": {"agree": 3, "disagree": 0}, "mean_difference": -0.03, "mean_absolute_difference_as_percent_of_the_mean_size": 1.1, "mean_absolute_difference_in_changes_between_members_as_percent_of_their_mean_size": 24.1}, "B2GP-PLYP-D3(BJ) against ωB97M-V": {"on_each_member's_sign": {"agree": 3, "disagree": 0}, "on_each_pair's_order": {"agree": 3, "disagree": 0}, "mean_difference": -0.01, "mean_absolute_difference_as_percent_of_the_mean_size": 0.2, "mean_absolute_difference_in_changes_between_members_as_percent_of_their_mean_size": 3.4}, "CCSD(T) against ωB97M-V": {"on_each_member's_sign": {"agree": 3, "disagree": 0}, "on_each_pair's_order": {"agree": 3, "disagree": 0}, "mean_difference": 0.0767, "mean_absolute_difference_as_percent_of_the_mean_size": 0.7, "mean_absolute_difference_in_changes_between_members_as_percent_of_their_mean_size": 4.3}}}, {"quantity": "the threshold at 0 K of dissociative attachment, with the electron on what remains, in eV", "methods_and_checks": ["A threshold is the least energy that an electron has to bring for the parts at rest, with no barrier or resonance calculated, and a negative one means that the step gives out energy. Single points in PySCF, in a triple-zeta basis with diffuse functions (quadruple zeta for CCSD(T)), on ωB97X-D3(BJ) structures, with a shared spin–orbit shift and, unless the value is vertical, zero-point energy. A member may never have been made. Each ion has the lowest form that any start reached. Other isomers weren't searched for, and may lie lower. Thresholds of attachment aren't checked against measurements."], "members": [{"member": "e⁻ + GeHMe → GeH⁻ + CH3", "ωB97M-V": 1.63, "PBE0-D3(BJ)": 1.43, "r²SCAN-D4": 1.16, "B2GP-PLYP-D3(BJ)": 1.57, "CCSD(T)": 1.52}, {"member": "e⁻ + GeHMeCl → GeHCl⁻ + CH3", "ωB97M-V": 0.47, "PBE0-D3(BJ)": 0.49, "r²SCAN-D4": 0.34, "B2GP-PLYP-D3(BJ)": 0.5, "CCSD(T)": 0.47}, {"member": "e⁻ + GeHMeCl2 → GeHCl2⁻ + CH3", "ωB97M-V": 0.32, "PBE0-D3(BJ)": 0.36, "r²SCAN-D4": 0.19, "B2GP-PLYP-D3(BJ)": 0.38, "CCSD(T)": 0.41}], "agreement": {"margin": 0.05, "all methods": {"on_each_member's_sign": {"agree": 3, "disagree": 0}, "on_each_pair's_order": {"agree": 3, "disagree": 0}}, "PBE0-D3(BJ) against ωB97M-V": {"on_each_member's_sign": {"agree": 3, "disagree": 0}, "on_each_pair's_order": {"agree": 3, "disagree": 0}, "mean_difference": -0.0467, "mean_absolute_difference_as_percent_of_the_mean_size": 10.7, "mean_absolute_difference_in_changes_between_members_as_percent_of_their_mean_size": 18.3}, "r²SCAN-D4 against ωB97M-V": {"on_each_member's_sign": {"agree": 3, "disagree": 0}, "on_each_pair's_order": {"agree": 3, "disagree": 0}, "mean_difference": -0.243, "mean_absolute_difference_as_percent_of_the_mean_size": 30.2, "mean_absolute_difference_in_changes_between_members_as_percent_of_their_mean_size": 26.0}, "B2GP-PLYP-D3(BJ) against ωB97M-V": {"on_each_member's_sign": {"agree": 3, "disagree": 0}, "on_each_pair's_order": {"agree": 3, "disagree": 0}, "mean_difference": 0.01, "mean_absolute_difference_as_percent_of_the_mean_size": 6.2, "mean_absolute_difference_in_changes_between_members_as_percent_of_their_mean_size": 9.2}, "CCSD(T) against ωB97M-V": {"on_each_member's_sign": {"agree": 3, "disagree": 0}, "on_each_pair's_order": {"agree": 3, "disagree": 0}, "mean_difference": -0.00667, "mean_absolute_difference_as_percent_of_the_mean_size": 8.3, "mean_absolute_difference_in_changes_between_members_as_percent_of_their_mean_size": 15.3}}}]}